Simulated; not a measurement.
{"material": "amorphous SiO₂/largely crystalline HfO₂ with an oxide layer of Ac, at 10.9×10¹⁴ cations/cm²", "family": "thinner and thicker dipole layers between amorphous silica and largely crystalline hafnia", "design": {"dopant": "Ac", "codopant": null, "share": 50, "cations": 12}, "added_cations_1e14_per_cm2": {"Ac": 10.88}, "method": "Learned potentials made this structure. NEP89 quenched the two films, and PET-MAD relaxed them, and then, with every mass set to 25 u, melted the middle of the stack at 5000 K, held it at 3200 K for 4.5 ps, cooled it to 1400 K in 9 ps and then to 100 K, and relaxed it. r²SCAN at 500 eV (PAW, Γ point, dipole correction) then relaxed it for up to 12 steps, towards 0.12 eV/Å. Atoms tagged 0 stayed where the potentials put them, and those tagged 2 moved as one body. The undoped stacks' and crystalline oxides' values were calculated beforehand in the DFT code, with the same PAW files. A threshold shift is the vacuum step of a blank, which is the same stack with a layer of HfO₂, less this stack's. The blank's layer has as many cations as this one. What HSE06 adds to the blank is taken from a blank with eight. No cell was tested for whether bonds still join the silica to the hafnia.", "check_against_measurements": "At this dose the method failed its check. With La, Al and Y, mean shifts from the blank were 0.37 V off, where predicting no shift gives 0.29, though the three came out in the measured order. From the stack with no layer, which wasn't the check's zero, they were 0.20 V off. The measured values were interpolated or scaled from other doses, and the other elements and quantities are unchecked at this one. No measured shift was compared for Ac.", "limits": "There is no silicon channel, gate metal or fixed charge, and the layer was put at the interface by hand. The potentials have no explicit long-range electrostatics. PET-MAD's energies favour large dipoles more than r²SCAN's do, so it probably exaggerates differences between layers. The slab's free faces can set its gap. The melt's height is fixed by an assumed volume for each oxide, which the added thickness mostly repeats.", "note": "This is one small glass. Its step scatters from glass to glass by 0.6 to 1.2 V, depending on the layer, so only the mean of many is a prediction. A state's shares are as the DFT code divides it among the atoms, and another division would give other shares.", "zero_of_the_shifts": "The blank only adds HfO₂ to HfO₂, which should shift nothing, yet its vacuum step lies 0.41 ± 0.05 V from that of the stack with no layer, for an unknown cause. So the zero of these shifts is unsure by about that much, and those from the blank were mostly more negative than the measured ones.", "threshold_shift_of_all_cells_V": {"mean": -0.761, "standard_error": 0.081, "cells": 127, "mean_from_the_stack_with_no_layer": -0.349}, "r2SCAN": {"vacuum_step_hafnia_less_silica_eV": -0.901, "slab_gap_eV": 4.092, "highest_filled_state_shares": {"O": 0.95, "Si": 0.04, "Hf": 0.0, "Ac": 0.01}, "lowest_empty_state_shares": {"O": 0.5, "Si": 0.01, "Hf": 0.37, "Ac": 0.12}, "threshold_shift_V": -0.508, "largest_force_left_eV_per_angstrom": 0.736, "dopants": {"Ac": {"effective_coordination_number": 5.9, "oxygen_bond_angstrom": 2.53, "share_of_its_oxygens_on_Si": 0.38, "share_of_its_oxygens_on_Hf": 0.65}}, "Si_O_Si_bridges": 42, "oxygens_on_one_Si": 12, "O_O_bonds": 0}, "structure_from_the_learned_potentials": {"cell_angstrom": [10.5, 10.5, 31.0], "elements": "O O Si O O O O O O O Si O O O Si Si O O Si Si O O Si Si O O Si O Si Si O Si Si Si Si Si O Si Si O Si O Si O O O O O Si O O O O O O Si O O O O O O O Si O O Si O O O O O Hf O O Hf O O O O O Hf Hf Hf O Hf O O O O Hf O O O Hf O O Hf Hf O O O O O O O Hf O O O Hf Hf Hf O O O O O O O O Hf O O O Hf Hf Hf O Hf O Hf O O Hf O O O O Hf Hf Hf O O O O Ac O Ac O O Ac O Ac O O Ac O Ac Ac O Ac O O O Ac O O O O Ac Ac Ac O", "tags": "010111010010110100001001011111000111000000000101000011110111110111111000211212212211112222212211112211211212211121122121221121121222211211221221111111111111111111111111111111", "positions_angstrom": [[8.918, 8.432, 8.214], [3.726, 9.354, 12.488], [9.775, 1.052, 6.98], [8.071, 10.221, 10.004], [9.001, 6.663, 13.226], [5.508, 10.115, 10.659], [4.837, 8.443, 7.811], [3.651, 4.747, 13.255], [6.283, 1.078, 8.427], [0.777, 1.049, 6.392], [8.902, 6.734, 14.889], [5.702, 6.305, 5.383], [9.103, 3.342, 11.289], [5.063, 6.765, 9.861], [7.134, 6.383, 6.255], [3.93, 10.008, 11.062], [3.78, 4.45, 5.128], [2.109, 9.531, 5.268], [1.842, 8.138, 6.109], [5.511, 2.351, 7.782], [9.286, 5.287, 15.621], [2.535, 3.349, 7.082], [4.111, 5.93, 5.779], [9.152, 4.513, 10.247], [6.579, 3.515, 7.559], [0.336, 9.734, 9.853], [0.694, 0.835, 9.586], [5.901, 4.888, 11.607], [8.424, 7.017, 11.754], [9.287, 9.129, 9.665], [4.159, 5.885, 7.403], [8.142, 3.76, 7.281], [2.794, 3.078, 8.651], [1.836, 1.086, 12.231], [1.472, 4.899, 10.871], [1.27, 3.464, 13.721], [8.94, 2.442, 6.68], [2.239, 0.499, 5.966], [9.228, 8.556, 6.623], [8.087, 7.658, 5.853], [5.133, 6.892, 8.246], [8.111, 5.044, 6.256], [3.501, 2.99, 5.817], [4.367, 2.756, 8.85], [4.866, 2.257, 6.307], [0.157, 5.159, 10.027], [2.849, 6.98, 5.46], [8.301, 5.794, 10.74], [3.508, 9.333, 8.141], [3.264, 0.193, 7.247], [6.653, 6.576, 7.798], [2.259, 8.384, 7.678], [4.549, 6.937, 12.489], [10.387, 2.665, 14.051], [1.098, 4.271, 12.315], [3.084, 6.172, 12.717], [0.204, 7.961, 6.166], [2.488, 4.045, 9.908], [6.768, 1.752, 11.034], [9.922, 7.967, 15.372], [7.369, 7.246, 15.247], [2.336, 2.281, 13.221], [8.663, 4.085, 8.792], [6.671, 0.571, 9.955], [3.233, 9.502, 9.711], [1.168, 10.424, 13.059], [5.639, 6.421, 11.343], [1.903, 1.7, 8.95], [0.67, 1.465, 11.116], [9.102, 10.183, 6.371], [2.8, 1.732, 5.035], [9.939, 0.973, 8.6], [10.434, 8.119, 25.538], [1.689, 0.137, 22.287], [5.112, 8.179, 22.123], [6.934, 2.871, 25.541], [8.724, 10.23, 22.236], [1.687, 4.164, 25.913], [3.434, 1.396, 24.151], [2.242, 2.796, 20.894], [10.432, 9.37, 23.955], [3.434, 2.87, 25.539], [3.455, 4.065, 21.808], [6.979, 4.021, 21.797], [1.655, 8.113, 22.016], [9.39, 3.097, 15.872], [8.684, 1.725, 25.965], [3.434, 6.647, 24.153], [6.935, 6.646, 24.153], [8.682, 9.414, 25.913], [8.684, 5.534, 24.44], [7.3, 7.608, 21.023], [10.435, 6.648, 24.149], [1.683, 1.723, 25.963], [0.096, 9.526, 21.79], [6.829, 0.098, 16.377], [1.728, 9.902, 17.375], [6.863, 9.321, 21.887], [3.434, 8.12, 25.54], [5.184, 1.724, 25.964], [7.831, 2.624, 14.45], [5.429, 1.243, 13.973], [10.434, 1.397, 24.152], [0.002, 3.079, 17.58], [8.616, 5.126, 22.229], [5.185, 6.974, 25.965], [6.381, 2.019, 15.584], [6.933, 9.369, 23.956], [10.433, 4.121, 23.958], [5.144, 0.145, 22.297], [3.372, 9.283, 21.824], [5.261, 6.717, 20.737], [6.935, 8.119, 25.54], [1.772, 5.297, 22.215], [3.786, 6.115, 16.923], [5.18, 4.165, 25.913], [8.681, 4.166, 25.915], [10.316, 8.014, 20.351], [6.934, 1.397, 24.153], [6.684, 10.396, 20.172], [8.686, 6.973, 25.965], [5.184, 0.284, 24.44], [5.223, 5.32, 22.321], [8.176, 9.951, 13.94], [3.434, 4.12, 23.955], [0.34, 9.024, 18.537], [5.125, 1.133, 20.441], [1.683, 0.284, 24.438], [5.601, 1.921, 18.682], [5.184, 5.534, 24.441], [5.183, 9.414, 25.913], [8.683, 0.285, 24.44], [6.934, 4.119, 23.957], [4.256, 8.577, 15.423], [1.672, 6.654, 20.579], [1.682, 9.414, 25.911], [0.114, 0.086, 19.852], [8.162, 2.709, 20.819], [3.434, 9.368, 23.956], [10.434, 2.87, 25.541], [8.595, 9.707, 15.851], [1.683, 5.534, 24.441], [1.683, 6.974, 25.965], [5.756, 7.08, 18.786], [3.219, 0.99, 11.312], [5.317, 3.705, 15.825], [5.071, 4.262, 18.235], [2.895, 3.52, 17.953], [5.069, 5.924, 15.009], [5.141, 2.887, 21.428], [3.528, 0.023, 20.06], [1.447, 5.17, 17.163], [3.585, 5.356, 20.234], [4.856, 2.887, 12.184], [9.237, 8.175, 10.98], [2.345, 6.891, 13.928], [8.861, 1.446, 12.512], [6.835, 7.466, 11.873], [8.156, 1.282, 18.741], [8.472, 6.546, 19.378], [2.33, 6.212, 11.284], [1.856, 1.657, 18.698], [1.553, 7.38, 18.497], [7.718, 2.915, 17.046], [0.247, 5.328, 19.868], [1.904, 8.986, 14.724], [1.614, 4.197, 15.074], [9.514, 0.874, 16.238], [6.635, 5.073, 20.131], [9.012, 8.881, 17.844], [10.424, 3.564, 21.576], [3.997, 8.376, 17.876], [5.828, 9.333, 13.748], [3.473, 7.839, 20.296]]}, "structure_after_r2SCAN": {"cell_angstrom": [10.5, 10.5, 31.0], "elements": "O O Si O O O O O O O Si O O O Si Si O O Si Si O O Si Si O O Si O Si Si O Si Si Si Si Si O Si Si O Si O Si O O O O O Si O O O O O O Si O O O O O O O Si O O Si O O O O O Hf O O Hf O O O O O Hf Hf Hf O Hf O O O O Hf O O O Hf O O Hf Hf O O O O O O O Hf O O O Hf Hf Hf O O O O O O O O Hf O O O Hf Hf Hf O Hf O Hf O O Hf O O O O Hf Hf Hf O O O O Ac O Ac O O Ac O Ac O O Ac O Ac Ac O Ac O O O Ac O O O O Ac Ac Ac O", "tags": "010111010010110100001001011111000111000000000101000011110111110111111000211212212211112222212211112211211212211121122121221121121222211211221221111111111111111111111111111111", "positions_angstrom": [[8.918, 8.432, 8.214], [3.567, 9.703, 12.469], [9.775, 1.052, 6.98], [8.074, 10.201, 9.97], [9.008, 6.755, 13.16], [5.501, 10.322, 10.73], [4.837, 8.443, 7.811], [3.559, 5.124, 12.287], [6.283, 1.078, 8.427], [0.777, 1.049, 6.392], [8.942, 6.996, 14.8], [5.702, 6.305, 5.383], [9.179, 3.592, 11.31], [5.209, 6.549, 9.819], [7.134, 6.383, 6.255], [3.895, 10.272, 11.04], [3.78, 4.45, 5.128], [2.109, 9.531, 5.268], [1.842, 8.138, 6.109], [5.511, 2.351, 7.782], [9.248, 5.582, 15.636], [2.535, 3.349, 7.082], [4.111, 5.93, 5.779], [9.169, 4.674, 10.185], [6.579, 3.515, 7.559], [0.4, 9.8, 9.84], [0.717, 0.897, 9.557], [6.16, 5.313, 12.171], [8.475, 7.135, 11.69], [9.34, 9.174, 9.654], [4.159, 5.885, 7.403], [8.142, 3.76, 7.281], [2.794, 3.078, 8.651], [1.862, 1.515, 12.123], [1.435, 5.186, 10.597], [1.4, 4.058, 13.52], [8.94, 2.442, 6.68], [2.239, 0.499, 5.966], [9.228, 8.556, 6.623], [8.087, 7.658, 5.853], [5.133, 6.892, 8.246], [8.111, 5.044, 6.256], [3.501, 2.99, 5.817], [4.367, 2.756, 8.85], [4.866, 2.257, 6.307], [0.106, 5.339, 9.746], [2.849, 6.98, 5.46], [8.268, 5.95, 10.624], [3.508, 9.333, 8.141], [3.264, 0.193, 7.247], [6.653, 6.576, 7.798], [2.259, 8.384, 7.678], [4.523, 7.421, 12.045], [10.56, 3.352, 14.158], [0.993, 4.795, 12.111], [3.049, 6.643, 12.028], [0.204, 7.961, 6.166], [2.4, 4.126, 9.79], [6.936, 1.895, 10.957], [10.071, 8.144, 15.221], [7.523, 7.722, 15.182], [2.358, 2.81, 12.947], [8.663, 4.085, 8.792], [6.741, 0.651, 9.976], [3.287, 9.618, 9.698], [1.086, 11.031, 13.09], [5.795, 6.629, 11.346], [1.941, 1.679, 8.868], [0.671, 1.697, 10.972], [9.102, 10.183, 6.371], [2.8, 1.732, 5.035], [9.939, 0.973, 8.6], [10.605, 8.408, 25.107], [1.858, 0.426, 21.894], [5.294, 8.521, 21.738], [7.104, 3.16, 25.109], [8.889, 10.551, 21.807], [1.857, 4.453, 25.481], [3.604, 1.684, 23.719], [2.446, 3.065, 20.504], [10.603, 9.659, 23.523], [3.604, 3.158, 25.107], [3.641, 4.347, 21.358], [7.169, 4.312, 21.361], [1.836, 8.412, 21.638], [9.226, 3.409, 15.771], [8.855, 2.014, 25.533], [3.604, 6.935, 23.721], [7.106, 6.934, 23.721], [8.853, 9.703, 25.481], [8.855, 5.822, 24.008], [7.47, 7.978, 20.659], [10.605, 6.937, 23.717], [1.853, 2.012, 25.531], [0.275, 9.817, 21.368], [6.7, 0.091, 16.042], [1.849, 10.171, 16.918], [7.009, 9.697, 21.446], [3.605, 8.408, 25.108], [5.354, 2.012, 25.533], [7.788, 2.773, 14.42], [5.412, 1.446, 13.872], [10.604, 1.686, 23.72], [-0.068, 3.26, 17.397], [8.777, 5.427, 21.831], [5.355, 7.262, 25.533], [6.245, 2.155, 15.567], [7.104, 9.658, 23.524], [10.604, 4.409, 23.527], [5.291, 0.506, 21.839], [3.545, 9.589, 21.398], [5.452, 7.041, 20.37], [7.106, 8.407, 25.108], [1.956, 5.591, 21.814], [3.793, 6.388, 16.755], [5.35, 4.453, 25.482], [8.851, 4.454, 25.483], [10.507, 8.318, 19.977], [7.105, 1.685, 23.721], [6.804, 10.757, 19.684], [8.857, 7.262, 25.533], [5.354, 0.572, 24.008], [5.406, 5.594, 21.922], [8.292, 10.093, 13.69], [3.604, 4.408, 23.523], [0.52, 9.299, 18.135], [5.211, 1.428, 19.868], [1.853, 0.573, 24.006], [5.091, 2.002, 17.943], [5.354, 5.823, 24.009], [5.354, 9.702, 25.481], [8.853, 0.574, 24.008], [7.104, 4.407, 23.525], [4.198, 8.627, 15.081], [1.859, 6.977, 20.187], [1.852, 9.703, 25.479], [0.337, 0.374, 19.438], [8.356, 2.981, 20.482], [3.604, 9.657, 23.524], [10.604, 3.158, 25.109], [8.532, 9.833, 15.63], [1.854, 5.823, 24.009], [1.853, 7.262, 25.533], [5.976, 7.405, 18.445], [3.238, 1.286, 11.207], [5.242, 3.882, 15.426], [5.135, 4.599, 17.872], [2.888, 3.914, 17.607], [4.469, 6.034, 14.547], [5.332, 3.224, 20.77], [3.634, 0.259, 19.663], [1.41, 5.496, 16.912], [3.752, 5.677, 19.855], [5.06, 3.147, 12.157], [9.418, 8.208, 10.946], [2.306, 7.212, 13.308], [9.034, 1.699, 12.621], [6.947, 7.767, 11.704], [8.602, 1.471, 18.486], [8.586, 6.912, 18.941], [2.218, 6.623, 10.639], [2.146, 1.898, 18.202], [1.723, 7.694, 18.146], [7.572, 3.133, 16.995], [0.434, 5.661, 19.449], [1.872, 9.23, 14.384], [2.205, 4.855, 14.662], [9.371, 1.088, 16.041], [6.829, 5.396, 19.738], [9.121, 9.177, 17.628], [10.632, 3.885, 21.107], [4.225, 8.708, 17.482], [5.866, 9.528, 13.605], [3.664, 8.125, 19.931]]}, "run_times": ["melt and quench of 2 cells with the learned potential PET-MAD, 64 runs (174 atoms): 2,699 to 5,147 s each on 4 vCPUs (AMD EPYC, Intel Xeon).", "r²SCAN relaxation, 128 runs (174 atoms): 419 to 4,135 s each on 16 vCPUs (AMD EPYC, Intel Xeon).", "a step, with no result as it stopped with an error, 8 runs: 7 to 9 s each on 16 vCPUs (AMD EPYC, Intel Xeon)."]}